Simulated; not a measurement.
{"formula": "AgNiF2", "space_group": "R-3m", "property": "magnetocrystalline anisotropy and orbital moments", "method": {"name": "r²SCAN with spin–orbit coupling, by second variation with a local stand-in for r²SCAN's exchange–correlation kernel in the spins' response", "program": "dft", "known_error": "On 20 ferromagnetic metals in our tests, given their measured structures and orders, it had the measured easy direction for 15 and the anisotropy constant within a factor of two for 10, but another order can reverse its sign."}, "notes": ["These values belong to the calculated collinear order, which may well not be the real one, and another order would have others.", "The finest k-mesh has 6,272 points, with 46 empty bands and a smearing of 0.1 eV.", "The remaining notes are on the crystal's structure and ground state.", "r²SCAN+U+rVV10 can choose the wrong magnetic order, or give one to a crystal that really has none."], "caution": "The crystal's structure or ground state is in some doubt; see the notes after the results.", "values": {"anisotropy_constant_MJ_per_m3": null}, "structure": {"cell": {"a": 2.943, "c": 24.058}, "sites": [["Ag", "3a", 0, 0, 0], ["Ni", "3b", 0, 0, 0.5], ["F", "6c", 0, 0, 0.1236]], "relaxed_in": "r²SCAN+U+rVV10 (U = 2.4 eV on Ni)", "starting_structure": "a calculated one from the Alexandria database"}, "ground_state": {"method": "r²SCAN+U+rVV10", "program": "dft", "energy_above_hull_meV_per_atom": 293, "magnetic_order": "ferromagnetic", "kind_of_order_is_decided_in_this_method": false}, "notes_on_the_results": {"notes": ["None of the figures below is given as a value, since it is an oxide or a halide that comes out as a metal, which is often false and then spoils the anisotropy.", "Spin–orbit coupling is added to the collinear state by second variation. In r²SCAN the spin moments within atomic spheres are Ni 1.67, F 0.12 μB. This calculation leaves out the U, so its moments and gap differ from the ground state's. The net spin moment gives μ₀M = 0.37 T.", "The spins come out lying in the plane at right angles to c. Along c they cost 0.055 meV per magnetic atom more, so K = −0.146 MJ/m³, to within about 0.001 from the k-points and their smearing.", "Orbital moments within atomic spheres, in second variation, with the spins along c and then along a, and positive where parallel to the atom's spin: Ni 0.082 and 0.080 μB.", "The remaining notes are on the crystal's structure and ground state.", "The magnetic order is undecided, since the lowest states are too close to rank with confidence.", "The crystal comes out as a metal with its U, which suits insulators: a U favours moments, and an order of charges or orbitals that would open a gap can be missed."]}, "run_times": {"this_property": ["r²SCAN single point with force-theorem magnetic anisotropy (4 atoms, 784 k-points, spin-polarised): 47 s on 4 vCPUs (Intel Xeon).", "r²SCAN single point with force-theorem magnetic anisotropy (4 atoms, 784 k-points, 6,272-point k-mesh for the non-self-consistent bands, spin-polarised): 33 s on 16 vCPUs (AMD EPYC).", "pymatgen, Ewald sums of magnetic dipoles: 1 s on 4 vCPUs (AMD EPYC).", "Together these used 12 vCPU-minutes."]}}